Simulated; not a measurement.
{"formula": "RaGa2Te4", "space_group": "I422", "property": "electric field gradients and quadrupole couplings", "method": {"name": "r²SCAN+rVV10", "program": "dft", "known_error": "In our tests on 74 crystals, 83 quadrupole couplings of various elements lay typically 10% from the measured ones, and within 25% four times in five, though small ones can be far off."}, "notes": ["The gradients are for atoms at rest. Vzz is the tensor's principal value of largest size. A coupling is the size of eQVzz/h, for the isotope's tabulated quadrupole moment Q (Stone, IAEA, INDC(NDS)-0833, 2021).", "Spin–orbit coupling is left out, which can move the gradients at and beside Te. In our tests it moved some heavy elements' by next to nothing, and Bi's in Bi₂Se₃ by over half.", "We haven't compared a gradient at Ra with measurement, so the known error doesn't cover it.", "The remaining notes are on the crystal's structure and ground state.", "Nearly all the compounds of Ra from which the hull is built are copies of like elements' compounds, so a missing competing phase is likelier than usual.", "Without spin–orbit coupling, a narrow gap in r²SCAN+rVV10 of a compound of Sb, Te, Hg or Tl can be too wide as well as too narrow.", "With spin–orbit coupling a gap in r²SCAN+rVV10 is usually too narrow, so it needn't be nearer the real one than the gap without."], "caution": "The crystal's structure or ground state is in some doubt; see the notes after the results.", "structure": {"cell": {"a": 8.681, "c": 6.738}, "sites": [["Ra", "2a", 0, 0, 0], ["Ga", "4c", 0, 0.5, 0], ["Te", "8j", 0.1655, 0.6655, 0.25]], "relaxed_in": "r²SCAN+rVV10", "starting_structure": "a calculated one, made by putting other elements into a structure from the Materials Project or the Crystallography Open Database, with its cell estimated from like compounds, by learned potentials and a fit to DFT's volumes"}, "values": {"sites": {"Ra": {"Vzz_1e21_V_per_m2": 7.04, "asymmetry": 0.0}, "Ga": {"Vzz_1e21_V_per_m2": 0.79, "asymmetry": 0.41, "Vzz_axis": "at right angles to c", "isotope": "69Ga", "quadrupole_coupling_size_MHz": 3.28, "highest_NQR_line_MHz": 1.68}, "Te": {"Vzz_1e21_V_per_m2": -37.1, "asymmetry": 0.37}}}, "ground_state": {"method": "r²SCAN+rVV10", "program": "dft", "energy_above_hull_meV_per_atom": 6, "magnetic_order": "none"}, "notes_on_the_results": {"notes": ["By Löwdin's projections, Ga's p orbital along the axis of Vzz holds 0.63 electrons, and the two across it 0.62 each on average. These counts move charge from anions to cations, so they compare only between sites with like neighbours, and to about 0.03 electron. In our tests an imbalance of under 0.2 electron followed the gradient poorly.", "The remaining notes are on the crystal's structure and ground state.", "The crystal lies 6 meV per atom above another structure of this formula, one built by analogy with a form of BaAl₂Te₄, in space group P4/nbm."]}, "run_times": {"this_property": ["r²SCAN+rVV10 single point with electric field gradients (7 atoms, 192 k-points): 34 s on 4 vCPUs (Intel Xeon).", "r²SCAN+rVV10 single point (7 atoms, 192 k-points): 44 s on 4 vCPUs (Intel Xeon).", "Together these used 5.2 vCPU-minutes."]}}